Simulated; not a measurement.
{"fragment": "PH2", "formula": "PH2", "face": "CoSi(100)", "about": "Part of a network of reactions for the thermal atomic layer deposition of CoSi on itself. The slab was cut from the crystal at rev-vdW-DF2's lattice (a = 4.419 Å), and is 7.5 Å thick, with its lowest 50% of atoms held and Co and Si outermost. In rev-vdW-DF2 it had the lowest surface energy, by only 1 to 3%, of 29 endings of 6 low-index faces that aren't polar, each in its smallest cell, at chemical potentials midway between those of the film's equilibria with its two neighbouring solids. In rev-vdW-DF2's tests of this slab with Cl, CO and an adatom, a finer k-mesh than the energies' moved an energy of adsorption by up to 0.008 eV (0.5%), a wider cell (where the site was the same) by 0.005 eV (0.3%), and more held layers by 0.01 eV (0.7%), where the percentages are of those energies' mean size. The clean slab has no moment in rev-vdW-DF2, but r²SCAN+rVV10 has a magnetic state that is 20 meV an atom lower, which isn't used.", "method": "Plane-wave PAW DFT. rev-vdW-DF2 made the structures and vibrations, from starts that learned potentials proposed, and r²SCAN+rVV10, optB88-vdW and RPBE are single points on those structures. optB88-vdW is close kin to rev-vdW-DF2, so their agreement shows little, and RPBE has no dispersion, so it binds large fragments too weakly. A star marks what is adsorbed. Each fragment is alone in its cell on a clean face, where a film that grows is crowded and rough. Energies are electronic, with no zero-point energy unless they say so. The slab is Co48Si48, with its lowest 48 atoms held, in a cell of 1.17 nm² by 22.5 Å, with a dipole correction. Its k-mesh is 2×2 shifted for structures and 3×3 for energies, which are extrapolated from a Gaussian smearing of 0.2 eV. Each energy had a search for lower electronic states. rev-vdW-DF2's also tested for a magnet, and the other methods have spin only where it found one. Free molecules and solids were relaxed in rev-vdW-DF2 too, in cells and meshes of their own, and each method has one cutoff for them and the slab. Atoms count as bonded within 1.22 times the sum of their covalent radii plus 0.1 Å, and hollows of different stacking aren't told apart. Wavenumbers are with the slab held still, so by the reduced mass the stretch of a bond to one of its atoms is too low, by up to about half where that atom is much the lighter.", "search": "The learned potential PET-MAD relaxed 32 starts, which were made by docking it at random sites. It then tried 16 changes to the lowest. Another learned potential relaxed 96 more starts. DFT relaxed 4 of the proposed structures.", "known_errors": ["Against 9 binding energies of H, O and small molecules on Ru, Rh and Ir, derived from measurements, the mean absolute error was 0.33 eV (29% of the mean size) in rev-vdW-DF2, 0.49 (43%) in r²SCAN+rVV10, 0.33 (29%) in optB88-vdW and 0.29 (25%) in RPBE. In rev-vdW-DF2, all of them were too strong. RPBE's error is mostly that of NH₃ and two alkanes, which it binds too weakly or not at all. In rev-vdW-DF2, 7 differences between them of over 0.2 eV (0.61 on average) were 25% off, and 100% had the right sign. So rev-vdW-DF2 missed our pass mark (0.2 eV and 25%, with differences under 50% off and 85% right in sign). Trends between faces are barely tested. No measured case had a halogen, a precursor or a large ligand, or was on Mo or a compound.", "A random 75 early fragments were searched again, about three times as hard and from another seed. In rev-vdW-DF2 that found a state over 0.1 eV lower (3% of a mean formation energy) in 6 of them, by at most 0.8 eV. The larger ones among them had had about 50 to 65 starts on PET-MAD, where later ones have 112."], "formation_energy_eV": {"reaction": "PH3(g) → PH2* + 0.5 H2(g)", "rev-vdW-DF2": -1.24, "r²SCAN+rVV10": -1.41, "optB88-vdW": -1.2, "RPBE": -0.76, "range": "0.65 eV, 56% of their mean size (0.21 eV without RPBE)", "signs": "agree"}, "in_rev-vdW-DF2": {"bonded": "P to 1 Co and 1 Si", "bonds_to_the_slab_Å": {"P1–Co(s)": [2.15], "P1–Si(s)": [2.27]}, "own_bonds_Å": {"P1–H2": 1.42, "P1–H3": 1.42}, "bader_charge_e": -0.36, "bader_charges_e": {"P1": 0.53, "H2": -0.44, "H3": -0.44}, "work_function_eV": {"clean": 4.79, "with_it": 4.53}, "d_band_centre_of_the_bonded_atoms_when_clean_eV": -1.05, "largest_move_of_a_slab_atom_Å": 0.18, "wavenumbers_cm-1": "96 229 318 457 498 568 1051 2303 2329", "poses_and_their_eV_above_it_on_the_structures_mesh": [["P to 1 Co and 1 Si", 0.0], ["P to 1 Co and 1 Si", 0.13], ["P to 2 Co and 2 Si", 0.29]], "structure_Å": "P1 0.00 0.00 1.83; H2 0.28 1.08 2.71; H3 -0.65 -0.92 2.69; Si(s) -1.29 0.70 0.10; Co(s) 1.05 -0.47 0.01"}, "run_times": ["a search for a fragment's poses with the learned potential PET-MAD (99 atoms): 117 s on 16 vCPUs (AMD EPYC).", "relaxations with a learned potential, and not DFT (99 atoms): 8 s on one shared H100.", "rev-vdW-DF2 relaxation of a slab, 5 runs (96 to 99 atoms): 26 to 159 s each on 16 vCPUs (AMD EPYC, Intel Xeon).", "rev-vdW-DF2 single point on a slab, with a search for lower electronic states, 3 runs (96 to 99 atoms): 20 to 1,903 s each on 16 vCPUs (AMD EPYC, Intel Xeon).", "r²SCAN+rVV10 single point on a slab, with a search for lower electronic states, 2 runs (96 to 99 atoms): 140 to 641 s each on 16 vCPUs (AMD EPYC, Intel Xeon).", "optB88-vdW single point on a slab, with a search for lower electronic states, 2 runs (96 to 99 atoms): 38 to 75 s each on 16 vCPUs (AMD EPYC).", "RPBE single point on a slab, with a search for lower electronic states, 2 runs (96 to 99 atoms): 33 to 49 s each on 16 vCPUs (AMD EPYC, Intel Xeon).", "rev-vdW-DF2 force constants of an adsorbate by finite differences in the DFT code (99 atoms): 822 s on 16 vCPUs (Intel Xeon)."]}